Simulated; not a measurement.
{"formula": "Ba3CrHf2O9", "space_group": "C2/m", "property": "refractive index and optical absorption", "method": {"name": "r²SCAN+U by independent particles, moved to HSE06's gap, without excitons, local fields, phonons or spin–orbit coupling", "program": "dft", "known_error": "We have no test on magnets, and in our tests on 54 other crystals with direct gaps over 1.2 eV, it missed the refractive index measured below the gap by 3% on average."}, "notes": ["The onsets share the error of HSE06's gap. In our tests on 44 magnetic insulators of 3d metals, HSE06 missed the measured gap, mostly an edge of absorption, by 0.7 eV on average, and was usually too wide.", "The remaining notes are on the crystal's structure and ground state.", "r²SCAN+U can choose the wrong magnetic order, or give one to a crystal that really has none.", "With a U, an order of the d orbitals can distort a crystal far more than it really does."], "caution": "Some of these results are doubtful; see the notes after them.", "values": {"refractive_index_at_long_wavelengths": 2.13, "electronic_permittivity": 4.55, "refractive_index_at_589_nm": 2.22, "refractive_index_at_589_nm_by_polarisation": {"at 35° from a": 2.11, "at 36° from c": 2.26, "along b": 2.28}, "birefringence_at_long_wavelengths": 0.104, "birefringence_at_589_nm": 0.166, "abbe_number": null, "onset_of_direct_absorption_at_1_per_μm_eV": 2.69, "onset_above_band_gap_eV": 0.57, "onset_of_direct_absorption_at_10_per_μm_eV": 3.56, "direct_absorption_at_589_nm_per_μm": 0, "efficiency_of_an_ideal_solar_cell_0.5_μm_thick_by_direct_absorption_percent": 7.1}, "structure": {"cell": {"a": 10.05, "b": 5.754, "c": 7.084, "beta": 90.65}, "sites": [["Ba", "2a", 0, 0, 0], ["Ba", "4i", 0.3328, 0, 0.6629], ["Cr", "2c", 0, 0, 0.5], ["Hf", "4i", 0.3329, 0, 0.1738], ["O", "2b", 0, 0.5, 0], ["O", "4e", 0.25, 0.25, 0], ["O", "4i", 0.1649, 0, 0.3397], ["O", "8j", 0.0779, 0.2379, 0.6578]], "relaxed_in": "r²SCAN+U (U = 1 eV on Cr)", "starting_structure": "a calculated one from the Alexandria database"}, "ground_state": {"method": "r²SCAN+U", "program": "dft", "energy_above_hull_meV_per_atom": 40, "magnetic_order": "antiferromagnetic"}, "notes_on_the_results": {"notes": ["Every transition is moved up by 1.52 eV, which makes the least direct gap 2.16 eV, as in HSE06. The band gap in HSE06 is 2.12 eV, and without phonons nothing is absorbed between the two.", "The transition across r²SCAN+U's least direct gap is forbidden or nearly so: its Kane energy 2|p|²/m is under 0.01 eV. No transition at that point up to 3.0 eV higher has a mean Kane energy of 1 eV.", "Direct absorption that is under 1 per μm, but can still matter in a thick piece, begins at the least direct gap of 2.16 eV.", "Some polarisation reaches 1 per μm at 2.67 eV, and at 5.08 eV all of them do, a spread of 2.41 eV. The first polarisation lies along b and the last at 37° from a, 90° apart.", "Up to 9 eV, the mean ε₂, smoothed, has peaks of 1.5 at 3.7 eV, 1.9 at 5.2 eV, 3.1 at 6.3 eV and 6.5 at 8.5 eV.", "The mean index rises by 0.0996 from 656 to 486 nm, for an Abbe number of 12.2, which doesn't count, since the crystal absorbs at or near those wavelengths.", "Sunlight (AM1.5G) offers 12.1 mA/cm² above the band gap of 2.12 eV, of which a film 500 nm thick on a mirror, with no reflection at its front, absorbs 4.3. With only the radiative loss of a perfect absorber with that gap, a film's efficiency would be 7.1%. That is as uncertain as the absorption near the edge.", "The shift exceeds the gap that it corrects, so the strength of the absorption near the edge is uncertain. Where that absorption is strong, the index is uncertain too, even at long wavelengths. In a magnet one shift for all transitions is crude, and those within an ion's own shell, which colour many such crystals, are missing.", "The remaining notes are on the crystal's structure and ground state.", "The crystal's relaxation began in space group P-3m1 with 15 atoms in the primitive cell, and didn't keep that symmetry.", "In our tests on oxides of tetravalent or pentavalent Cr, so narrow a gap in r²SCAN with a U was typically a quarter of HSE06's. So it may be several times too narrow, though the only one that we could set against measurement was too wide."]}, "run_times": {"this_property": ["HSE06 single point with band energies (30 atoms, 24 k-points, bands at 4 k-points, spin-polarised): 2.2 min on 16 vCPUs (AMD EPYC).", "r²SCAN+U single point with independent-particle optics, 2 runs (30 atoms, 120 k-points, spin-polarised): 81 s (1 k-point for the optics, 99 empty bands) and 72 min (149 empty bands) on 16 vCPUs (AMD EPYC).", "Together these used 20 vCPU-hours."]}}